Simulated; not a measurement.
{"formula": "Fr2OsBr6", "space_group": "Fm-3m", "property": "band gap", "method": {"name": "HSE06, without phonons or spin–orbit coupling", "program": "dft", "known_error": "In our one test on a magnet of a 4d or 5d metal HSE06's gap was about 2 eV wider than the measured one, and in 44 magnetic insulators of 3d metals it missed by 0.7 eV on average."}, "notes": ["Whether the gap is direct is judged in the zone of the magnetic cell, which is 4 times as large as the crystal's primitive cell and folds its bands.", "HSE06 with spin–orbit coupling isn't set up here for magnets.", "Spin–orbit coupling, which is left out, may change this gap.", "The remaining notes are on the crystal's structure and ground state.", "Nearly all the compounds of Fr from which the hull is built are copies of like elements' compounds, so a missing competing phase is likelier than usual.", "The ground state's band edges weren't searched for again with spin–orbit coupling, so its gap with that may be too wide. The ground state's two gaps alone don't show whether spin–orbit coupling has inverted the bands.", "The magnetic orders were compared without spin–orbit coupling, which is strong on Os, and can change which is lowest.", "r²SCAN+rVV10 can choose the wrong magnetic order, or give one to a crystal that really has none."], "caution": "The crystal's structure or ground state is in some doubt; see the notes after the results.", "values": {"band_gap_eV": 1.5, "gap_type": "direct", "least_direct_gap_eV": 1.5, "band_gap_with_spin_orbit_eV": null}, "structure": {"cell": {"a": 10.719}, "sites": [["Fr", "8c", 0.25, 0.25, 0.25], ["Os", "4a", 0, 0, 0], ["Br", "24e", 0.2333, 0, 0]], "relaxed_in": "r²SCAN+rVV10", "starting_structure": "a guess, made by putting other elements into another crystal's structure, with its cell estimated from like compounds, by learned potentials and a fit to DFT's volumes"}, "ground_state": {"method": "r²SCAN+rVV10", "program": "dft", "energy_above_hull_meV_per_atom": 0, "band_gap_eV": 0.43, "band_gap_with_spin_orbit_eV": 0.26, "magnetic_order": "antiferromagnetic"}, "notes_on_the_results": {"notes": ["The remaining notes are on the crystal's structure and ground state.", "In its magnetic order, a distortion strains the crystal by up to 0.5% and shifts atoms by up to 0.01 Å, which is averaged out in the structure that is given.", "By the formula's charges, its Os has four 5d electrons, and in an octahedron spin–orbit coupling usually leaves such an ion with no moment (J = 0). So the real crystal may well have no moments on Os, and no order of them. In our tests K₂OsBr₆ and Ba₂YIrO₆ kept their moments even with the coupling, though both are really non-magnetic (Warzanowski et al., doi:10.1103/PhysRevB.108.125120, 2023; and Hammerath et al., arXiv:1707.06027, 2017)."]}, "run_times": {"this_property": ["HSE06 single point with band energies (36 atoms, 6 k-points, bands at 1 k-point, spin-polarised): 2.5 min on 32 vCPUs (Intel Xeon)."]}}